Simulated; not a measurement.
{"what": "Decomposition of WOCl4 in the gas", "formula": "WOCl4", "about": "The first step by which one uncharged molecule falls into two, in the gas, which competes with atomic layer deposition. Routes of several steps, chains of radicals, reactions between molecules and those on surfaces weren't searched, and any of them can be far faster. The molecule is a precursor, a co-reactant or a possible by-product of a cycle that deposits a conductor, and may never have been made. Formulas show which atoms are joined, and no multiple bonds.", "method": {"program": "The DFT code, in Gaussian basis sets, with all electrons and scalar relativity (X2C), but for the values that are marked as in plane waves.", "search": "The learned potential OrbMol-v2 searched each species' shapes, conformers and spins. It also ranked the breaking of every bond outside a ring, and the usual eliminations, in which an atom or group moves through a ring of up to six to another that then leaves. It sought the saddles of up to six with low products. DFT followed the loss of each ligand from a metal, and what the potential found likeliest of the rest. Retro-ene steps, those that break two bonds of a ring, and most within one alkyl group weren't searched.", "structures": "The lowest few forms of each low spin, and the saddles, were relaxed in PBE0-D3(BJ), which also gave the harmonic vibrations. That used x2c-TZVPPall on C and H, and the energies' basis on other atoms.", "energies": "Single points on those structures, each with a search for lower electronic states, in x2c-TZVPPall (quadruple zeta from K on) with added diffuse functions, and with no counterpoise correction. Open shells are unrestricted, and so is a singlet where that lowers it. Each species has the spin that is lowest in ωB97M-V, which is the main method, and a saddle has the molecule's. ωB97M(2) is a double hybrid, which can fail badly for a partly filled d shell.", "CCSD(T)": "On restricted Hartree–Fock orbitals, in x2c-TZVPPall, plus MP2's change on going to x2c-QZVPPall with added diffuse functions. Hf to Hg instead have cc-pwCVTZ-PP and cc-pwCVQZ-PP, with core potentials. The valence is correlated, with any shells just under it. It isn't extrapolated to a complete basis.", "plane_waves": "Four functionals that are used on metals' surfaces are shown for comparison, and enter no rate. They are PAW single points on the same structures and spins, with 10 Å or more between periodic images, and cutoffs centred on 510 or 570 eV. RPBE has no dispersion, and optB88-vdW is close kin to rev-vdW-DF2, so their agreement shows little.", "thermal_terms": "An ideal gas of rigid rotors with unscaled harmonic vibrations, in one conformer. The entropy of modes under about 100 cm⁻¹ is damped by Grimme's formula. All the methods share these terms, and the spin–orbit shift.", "charges_and_bond_orders": "Intrinsic charges come from the DFT code's own form of intrinsic atomic orbitals, and bond orders are Wiberg–Mayer indices in similar orbitals.", "rates": "A channel with a saddle has transition-state theory's rate, with no tunnelling. One without is a rough ceiling, as no path was calculated: the equilibrium constant, times the rate at which its products would rejoin at every collision of hard spheres 5 Å across. That ceiling and kT/h cap every channel. A barrier to rejoining, a change of spin or the need to line up can make the real rate lower by powers of ten. Each is then slowed to 100 Pa of N2 by Lindemann and Hinshelwood's formula, with strong collisions and harmonic states. They're forward rates alone, and an error of 10 kJ/mol changes one 8-fold at 300 °C. The shared entropies' error can be tenfold too, and isn't in the spread."}, "check_against_measurements": "On 30 measured transition metals' bond enthalpies (nearly all to F, Cl or methyl, and none of them to Zr or Hf), ωB97M-V is off by a mean of 18 kJ/mol (4.8%), and passes the marks that were set beforehand. On 19 measured enthalpies of splitting dimers (halides of Li, Na, K, Al, Ga, In, Sn and Fe, and Al2Me6), ωB97M-V is off by a mean of 5 kJ/mol (3.1%), and passes the marks that were set beforehand. Its cases on iron's chlorides hadn't all given a value. Against 5 measured rates of silanes' and aluminium alkyls' eliminations at high pressure, the rates were off by a mean factor of 18.1 in ωB97M-V, 19.8 in PBE0-D3(BJ) and 86.0 in r²SCAN-D4. As free-energy barriers, in ωB97M-V, 8 differences between them of over 0.2 eV (0.68 on average) were 29% off, and 100% had the right sign. So ωB97M-V missed our pass mark (tenfold, with differences under 50% off and 85% right in sign). No transition metal's rate was checked, nor the slowing at low pressure.", "searched": {"starts_of_the_molecule": 20, "channels_ranked_by_the_learned_potential": 3, "saddles_sought": 0, "saddles_that_it_found": 0}, "doubts": ["Some of these results are doubtful; see the notes after them."], "channels": [{"reaction": "WOCl4 → WOCl3 + Cl", "how": "a ligand leaves the metal", "products_less_the_molecule": {"enthalpy_at_298_K_kJ_per_mol": {"ωB97M-V": 269.1, "PBE0-D3(BJ)": 286.5, "r²SCAN-D4": 306.3, "ωB97M(2)": 284.7, "CCSD(T)": 275.6}, "agreement": "They agree on its sign, and span 37 kJ/mol, or 14% of ωB97M-V's.", "the_same_in_plane_waves": {"rev-vdW-DF2": 315.2, "r²SCAN+rVV10": 307.3, "optB88-vdW": 310.5, "RPBE": 277.8}, "spin–orbit_shift_within_those_kJ_per_mol (self-consistent two-component PBE0's)": -7.4, "PBE0-D3(BJ)_entropy_at_298_K_and_1_bar_J_per_mol_K": 162}, "ceiling_on_the_forward_rate_at_300_°C": {"log10_per_s_in_100_Pa_of_N2": {"ωB97M-V": -7.3, "PBE0-D3(BJ)": -8.6, "r²SCAN-D4": -10.2, "ωB97M(2)": -8.5, "CCSD(T)": -7.8}, "in_ωB97M-V": {"at_high_pressure": {"log10_per_s": -6.4, "Arrhenius_energy_kJ_per_mol": 265, "log10_of_the_prefactor_per_s": 17.8}, "log10_of_the_share_of_10_Pa_of_this_reactant_that_this_step_alone_would_split_at_equilibrium": -6.1}}}, {"reaction": "WOCl4 → WCl4 + O", "how": "a ligand leaves the metal", "products_less_the_molecule": {"enthalpy_at_298_K_kJ_per_mol": {"ωB97M-V": 558.9, "PBE0-D3(BJ)": 569.1, "r²SCAN-D4": 610.4, "ωB97M(2)": 608.1, "CCSD(T)": 593.8}, "agreement": "They agree on its sign, and span 52 kJ/mol, or 9% of ωB97M-V's.", "the_same_in_plane_waves": {"rev-vdW-DF2": 663.6, "r²SCAN+rVV10": 611.4, "optB88-vdW": 653.1, "RPBE": 607.0}, "spin–orbit_shift_within_those_kJ_per_mol (self-consistent two-component PBE0's)": -5.3, "PBE0-D3(BJ)_entropy_at_298_K_and_1_bar_J_per_mol_K": 157}, "ceiling_on_the_forward_rate_at_300_°C": {"log10_per_s_in_100_Pa_of_N2": {"ωB97M-V": -33.0, "PBE0-D3(BJ)": -34.0, "r²SCAN-D4": -37.7, "ωB97M(2)": -37.5, "CCSD(T)": -36.2}, "in_ωB97M-V": {"at_high_pressure": {"log10_per_s": -33.0, "Arrhenius_energy_kJ_per_mol": 553, "log10_of_the_prefactor_per_s": 17.4}, "log10_of_the_share_of_10_Pa_of_this_reactant_that_this_step_alone_would_split_at_equilibrium": -19.5}}}], "oligomers": {"W2O2Cl8 → 2 WOCl4": {"enthalpy_at_298_K_kJ_per_mol": {"ωB97M-V": 43.3, "PBE0-D3(BJ)": 39.1, "r²SCAN-D4": 33.5, "ωB97M(2)": 53.2, "CCSD(T)": 45.2}, "agreement": "They agree on its sign, and span 20 kJ/mol, or 45% of ωB97M-V's.", "the_same_in_plane_waves": {"rev-vdW-DF2": 29.0, "r²SCAN+rVV10": 38.5, "optB88-vdW": 36.4, "RPBE": -33.2}, "spin–orbit_shift_within_those_kJ_per_mol (self-consistent two-component PBE0's)": -0.5, "PBE0-D3(BJ)_entropy_at_298_K_and_1_bar_J_per_mol_K": 179}, "log10_of_the_share_of_formula_units_that_are_single_in_10_Pa": {"100 °C": {"ωB97M-V": 0.0, "PBE0-D3(BJ)": 0.0, "r²SCAN-D4": 0.0, "ωB97M(2)": 0.0, "CCSD(T)": 0.0}, "200 °C": {"ωB97M-V": 0.0, "PBE0-D3(BJ)": 0.0, "r²SCAN-D4": 0.0, "ωB97M(2)": 0.0, "CCSD(T)": 0.0}, "300 °C": {"ωB97M-V": 0.0, "PBE0-D3(BJ)": 0.0, "r²SCAN-D4": 0.0, "ωB97M(2)": 0.0, "CCSD(T)": 0.0}, "400 °C": {"ωB97M-V": 0.0, "PBE0-D3(BJ)": 0.0, "r²SCAN-D4": 0.0, "ωB97M(2)": 0.0, "CCSD(T)": 0.0}}}, "these_channels_together": {"conditions": "10 Pa of the vapour in 100 Pa of N2. In ωB97M-V at 300 °C the fastest is WOCl4 → WOCl3 + Cl, which has only a ceiling. Each channel is weighted by the share of the formula units that are in its reactant.", "fastest_of_them_at_300_°C": "the same in every method", "log10_of_the_ceiling_on_the_forward_rate_per_s": {"100 °C": {"ωB97M-V": -19.5, "PBE0-D3(BJ)": -21.9, "r²SCAN-D4": -24.6, "ωB97M(2)": -21.6, "CCSD(T)": -20.4}, "200 °C": {"ωB97M-V": -11.9, "PBE0-D3(BJ)": -13.7, "r²SCAN-D4": -15.8, "ωB97M(2)": -13.5, "CCSD(T)": -12.6}, "300 °C": {"ωB97M-V": -7.3, "PBE0-D3(BJ)": -8.6, "r²SCAN-D4": -10.2, "ωB97M(2)": -8.5, "CCSD(T)": -7.8}, "400 °C": {"ωB97M-V": -4.2, "PBE0-D3(BJ)": -5.3, "r²SCAN-D4": -6.5, "ωB97M(2)": -5.1, "CCSD(T)": -4.6}}, "spread_across_methods_in_powers_of_ten": {"100 °C": 5.1, "200 °C": 3.8, "300 °C": 3.0, "400 °C": 2.4}, "°C_at_which_the_ceiling_on_the_forward_rate_reaches_0.01_per_s": {"ωB97M-V": 500, "PBE0-D3(BJ)": 545, "r²SCAN-D4": 600, "ωB97M(2)": 540, "CCSD(T)": 515}, "°C_at_which_WOCl4 → WOCl3 + Cl_alone_would_split_1%_of_10_Pa_of_its_reactant_at_equilibrium": {"ωB97M-V": 590, "PBE0-D3(BJ)": 645, "r²SCAN-D4": 710, "ωB97M(2)": 640, "CCSD(T)": 610}}, "species": [{"species": "WOCl4", "spin_in_ωB97M-V": "singlet", "in_PBE0-D3(BJ)": {"ligands": [{"ligand": "Cl", "count": 4, "distances_Å": {"W–Cl": [2.282]}, "summed_bond_order": 0.89, "intrinsic_charge_e": -0.28}, {"ligand": "O", "count": 1, "distances_Å": {"W–O": [1.661]}, "summed_bond_order": 1.98, "intrinsic_charge_e": -0.4}], "centre's_charge_e": {"intrinsic": 1.54, "Bader": 2.67}, "dipole_moment_D": 0.58, "highest_filled_level_eV": -8.94, "orbital_gap_eV": 4.01, "zero_point_energy_kJ_per_mol": 23.2, "entropy_at_298_K_J_per_mol_K": 383, "atoms_Å": "W 0.000 0.000 0.000; Cl -0.127 1.501 -1.713; Cl -1.711 1.160 0.965; Cl -0.764 -1.819 1.146; Cl 0.819 -1.477 -1.533; O 1.342 0.478 0.855"}}, {"species": "W2O2Cl8", "spin_in_ωB97M-V": "singlet", "in_PBE0-D3(BJ)": {"ligands": [{"ligand": "Cl", "count": 6, "distances_Å": {"W–Cl": [2.277]}, "summed_bond_order": 0.9, "intrinsic_charge_e": -0.27}, {"ligand": "Cl, bridging", "count": 2, "distances_Å": {"W–Cl": [2.356, 3.009]}, "summed_bond_order": 0.83, "intrinsic_charge_e": -0.34}, {"ligand": "O", "count": 2, "distances_Å": {"W–O": [1.661]}, "summed_bond_order": 2.01, "intrinsic_charge_e": -0.38}], "distances_from_the_first_centre_to_the_others_Å": [4.223], "first_centre's_charge_e": {"intrinsic": 1.51, "Bader": 2.67}, "atoms_Å": "W 0.000 0.000 0.000; Cl -1.084 1.821 -0.834; Cl 2.243 1.336 -1.496; Cl 1.681 -1.495 0.351; Cl 0.833 1.291 1.669; O -1.260 -0.786 0.742; W 2.067 0.417 -3.659; Cl 0.386 1.912 -4.010; Cl -0.175 -0.919 -2.162; Cl 3.152 -1.403 -2.826; Cl 1.235 -0.874 -5.328; O 3.328 1.203 -4.401"}}, {"species": "WOCl3", "spin_in_ωB97M-V": "doublet", "spins_relaxed_in_DFT": ["doublet"], "in_PBE0-D3(BJ)": {"ligands": [{"ligand": "Cl", "count": 3, "distances_Å": {"W–Cl": [2.253]}, "summed_bond_order": 0.97, "intrinsic_charge_e": -0.3}, {"ligand": "O", "count": 1, "distances_Å": {"W–O": [1.671]}, "summed_bond_order": 1.97, "intrinsic_charge_e": -0.48}], "centre's_charge_e": {"intrinsic": 1.4, "Bader": 2.34}, "atoms_Å": "W 0.000 0.000 0.000; Cl 0.314 -0.242 2.218; Cl 1.978 0.983 -0.446; Cl -1.750 1.319 -0.487; O 0.022 -1.522 -0.688"}}, {"species": "Cl", "spin_in_ωB97M-V": "doublet"}, {"species": "WCl4", "spin_in_ωB97M-V": "triplet", "spins_relaxed_in_DFT": ["singlet", "triplet"], "other_low_spins'_electronic_energies_over_it_kJ_per_mol": {"broken-symmetry singlet": {"ωB97M-V": 29.9, "PBE0-D3(BJ)": 31.6, "r²SCAN-D4": 35.5, "ωB97M(2)": 29.0}}, "in_PBE0-D3(BJ)": {"ligands": [{"ligand": "Cl", "count": 4, "distances_Å": {"W–Cl": [2.237]}, "summed_bond_order": 1.03, "intrinsic_charge_e": -0.28}], "centre's_charge_e": {"intrinsic": 1.14, "Bader": 1.99}, "atoms_Å": "W 0.000 0.000 0.000; Cl 0.819 -1.750 -1.126; Cl -2.133 0.327 -0.588; Cl 0.118 -0.405 2.197; Cl 1.196 1.828 -0.482"}}, {"species": "O", "spin_in_ωB97M-V": "triplet", "other_low_spins'_electronic_energies_over_it_kJ_per_mol": {"broken-symmetry singlet": {"ωB97M-V": 85.8, "PBE0-D3(BJ)": 72.3, "r²SCAN-D4": 61.5, "ωB97M(2)": 87.5}}}], "relaxed_again_in_plane_waves": {"method": "From the same search, relaxed in rev-vdW-DF2 with the spin held, and with vibrations by finite differences. Its entropy is harmonic, at 1 bar, with softer modes raised to 50 cm⁻¹.", "species": [{"species": "WOCl4", "in_rev-vdW-DF2": {"spin": "singlet", "entropy_at_298_K_J_per_mol_K": 391, "wavenumbers_cm⁻¹_(imaginary_as_negative)": "41 151 151 154 219 252 252 315 373 374 390 1019"}}, {"species": "W2O2Cl8", "in_rev-vdW-DF2": {"spin": "singlet", "entropy_at_298_K_J_per_mol_K": 621, "wavenumbers_cm⁻¹_(imaginary_as_negative)": "47 49 57 60 68 92 100 118 132 139 144 152 164 184 206 209 247 247 262 262 299 301 353 356 359 379 384 386 1016 1017"}}]}, "notes_on_the_results": {"doubts": ["ωB97M-V's energy of WOCl4 → WCl4 + O is 35 kJ/mol below CCSD(T)'s 605 (both electronic), so the main value is unsure."]}, "run_times": ["search over shapes, conformers and spins, with the learned potential OrbMol-v2, 4 runs (5 to 12 atoms): 19 to 139 s each on 4 vCPUs (AMD EPYC, Intel Xeon).", "rev-vdW-DF2 relaxations and vibrations in plane waves, in the DFT code (6 atoms): 497 s on 8 vCPUs (AMD EPYC).", "single points in four functionals in plane waves, in the DFT code, 6 runs (1 to 6 atoms): 57 to 276 s each on 8 vCPUs (AMD EPYC).", "rev-vdW-DF2 relaxations and vibrations in plane waves, in the DFT code (12 atoms): 1,490 s on 16 vCPUs (AMD EPYC).", "single points in four functionals in plane waves, in the DFT code, 2 runs (12 atoms): 86 to 108 s each on 16 vCPUs (AMD EPYC).", "PBE0-D3(BJ) relaxations and vibrations, in the DFT code, 5 runs (1 to 6 atoms): 5 to 3,425 s each on 4 vCPUs (AMD EPYC).", "single points in four functionals, with PBE0's charges and bond orders, in the DFT code, 7 runs (1 to 6 atoms): 4 to 421 s each on 4 vCPUs (AMD EPYC).", "survey of the ways to fall apart, with the learned potential OrbMol-v2 (6 atoms): 22 s on 4 vCPUs (Intel Xeon).", "PBE0 single points without and with spin–orbit coupling, in the DFT code, 5 runs (1 to 6 atoms): 3 to 143 s each on 4 vCPUs (AMD EPYC).", "CCSD(T) in a triple-zeta basis, and MP2 in a quadruple-zeta one, in the DFT code, 3 runs (5 to 6 atoms): 44 to 293 s each on 16 vCPUs (AMD EPYC).", "PBE0-D3(BJ) relaxations and vibrations, in the DFT code (12 atoms): 945 s on 16 vCPUs (AMD EPYC).", "single points in four functionals, with PBE0's charges and bond orders, in the DFT code (12 atoms): 103 s on 16 vCPUs (AMD EPYC).", "PBE0 single points without and with spin–orbit coupling, in the DFT code (12 atoms): 38 s on 8 vCPUs (AMD EPYC).", "CCSD(T) in a triple-zeta basis, and MP2 in a quadruple-zeta one, in the DFT code (12 atoms): 60 s on one H200.", "CCSD(T) in a triple-zeta basis, and MP2 in a quadruple-zeta one, in the DFT code, 2 runs (1 atoms): 3 s each on 4 vCPUs (AMD EPYC)."]}